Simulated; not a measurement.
{"formula": "SnV2(PO4)3", "space_group": "C2", "property": "Bader charges", "method": {"name": "r²SCAN+U (U = 1 eV on V), with Bader's analysis of the density", "program": "our DFT code", "known_error": "In our tests on over 100 crystals, our DFT code's and VASP's mean charges of an element differed by 0.01 e in the median, and by about 0.3 e at most, in perchlorates, where our DFT code's match a calculation with all the electrons."}, "notes": ["Sites are numbered by element in the order of the structure's list, and are given only where an element's atoms differ by 0.05 e or more.", "A Bader charge is not an oxidation state: in a salt it's usually smaller, and in an alloy it also counts how the atoms share the space.", "Our own script averages the atoms' charges, and gives any maximum of the density on a bond between two like atoms of a non-metal or metalloid to those atoms.", "The values leave out spin–orbit coupling.", "The remaining notes are on the crystal's structure and ground state.", "In our tests on oxides, the gap in r²SCAN with a U missed measured ones by 0.5 eV on average, and was about as often too wide as too narrow.", "r²SCAN+U can choose the wrong magnetic order, or give one to a crystal that really has none.", "With a U, an order of the d orbitals can distort a crystal far more than it really does."], "values": {"mean_charges_e": {"Sn": 1.56, "V": 2.22, "P": 3.9, "O": -1.48}, "charges_of_unlike_sites_e": {"V1": 2.08, "V2": 2.36, "O1": -1.48, "O2": -1.49, "O3": -1.46, "O4": -1.45, "O5": -1.47, "O6": -1.51, "O7": -1.51, "O8": -1.36, "O9": -1.5, "O10": -1.5, "O11": -1.51, "O12": -1.46}, "mean_basin_volumes_Å3": {"Sn": 23.9, "V": 7.4, "P": 2.8, "O": 15.5}}, "structure": {"cell": {"a": 14.648, "b": 8.392, "c": 9.064, "beta": 122.17}, "sites": [["Sn", "4c", 0.2331, 0, 0.196], ["V", "4c", 0.0956, 0.9971, 0.7904], ["V", "4c", 0.1027, 0.4957, 0.3121], ["P", "2a", 0, 0.7773, 0], ["P", "2b", 0, 0.7096, 0.5], ["P", "4c", 0.14, 0.3589, 0.9962], ["P", "4c", 0.1432, 0.1398, 0.4974], ["O", "4c", 0.0478, 0.4286, 0.8282], ["O", "4c", 0.0579, 0.0498, 0.3364], ["O", "4c", 0.0654, 0.6796, 0.1653], ["O", "4c", 0.0728, 0.6073, 0.4655], ["O", "4c", 0.0766, 0.8078, 0.6631], ["O", "4c", 0.0806, 0.8842, 0.9839], ["O", "4c", 0.129, 0.1373, 0.6517], ["O", "4c", 0.1382, 0.3194, 0.447], ["O", "4c", 0.1383, 0.3851, 0.1593], ["O", "4c", 0.1441, 0.1745, 0.9767], ["O", "4c", 0.2446, 0.4318, 0.0195], ["O", "4c", 0.2467, 0.5791, 0.4559]], "relaxed_in": "r²SCAN+U (U = 1 eV on V)", "starting_structure": "a calculated one from the Materials Project"}, "ground_state": {"method": "r²SCAN+U", "program": "our DFT code", "energy_above_hull_meV_per_atom": 54, "magnetic_order": "ferromagnetic"}, "notes_on_the_results": {"notes": ["The remaining notes are on the crystal's structure and ground state.", "The crystal's relaxation began in space group R-3c with 36 atoms in the primitive cell, and didn't keep that symmetry."]}, "run_times": {"this_property": ["Our DFT code, r²SCAN+U single point with Bader charges (72 atoms, 108 k-points, spin-polarised): 27 min on 16 vCPUs (AMD EPYC)."]}}